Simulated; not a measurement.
{"title": "A matched pair for the selective deposition of Ru: Ru(tmm)(CO)₃, with HCOOH as the inhibitor, on Ru(0001) and on SiOCH", "precursor": "Ru(tmm)(CO)₃ [tricarbonyl(trimethylenemethane)ruthenium]", "inhibitor": "HCOOH [formic acid]", "co-reactant": "H₂ [hydrogen]", "series": ["Selective deposition: Ru(tmm)(CO)₃ [tricarbonyl(trimethylenemethane)ruthenium], after each inhibitor, on two surfaces. The first is bare Ru(0001), and the second is methylated amorphous SiO₂ (a model of SiOCH), with 2.8 Si–CH₃ and 1.4 OH per nm²"], "method": "Plane-wave PAW DFT, on periodic slabs. Learned potentials quenched any glass and proposed the poses and paths, and r²SCAN+rVV10 refined the lowest, so it gives the structures, bond lengths and charges. The other functionals' energies are single points on those structures, with hybrids only where the slab has a gap. A lower pose or path may exist, and only a few sorts of first reaction were searched. On a layer those were up to three sorts at what is left of the surface, and one attack on the inhibitor.", "known_errors": "Such calculations failed our test of whether they predict a measured selectivity. A kinetic rule, which we fixed beforehand, turned their energies into a call of growth on one surface, on the other, or with no selectivity. It was right for 22 of 50 published cases (44%), where always saying “no selectivity” is right for 25. Of the 25 selective cases it got 6 and had 3 backwards, and it called 9 of the other 25 selective. Where all the functionals agreed it was right for 19 of 38. On 24 further cases it got 11, as does that same guess. This tests the slabs, the energies and that rule together, and says nothing of any one energy's accuracy. The simpler comparisons of rates that are given here weren't tested themselves, and neither they nor the methods' agreement should be read as a forecast of whether or where a film grows. Each surface is one small, ideal patch, which is taken to stay as it is. A rate is that of the most reactive site that was found, however scarce, so a face with few such sites can seem as reactive as one with many. Steps, grain boundaries, dirt, later reactions, the precursor's decomposition in the gas and the growth of nuclei are left out, so a ratio of first steps' rates isn't a film's selectivity. This method's transition states missed our check against measurements: r²SCAN+rVV10 put 18 of 19, mostly of small molecules on silicon and metals, lower against the gas than experiments do, and was off by 0.38 eV on average (76% of their mean size, or 3.7 decades in a rate at 250 °C), and rev-vdW-DF2 by 0.30 eV (59%). A second check judged r²SCAN+rVV10's mean errors by pass marks that we fixed beforehand. Its measurements are mostly of small molecules, and its desorptions mostly of weakly bound ones, near 200 K. The 55 free-energy barriers to desorption from metals were 22% off, mostly too high, which passes, but is no better than guessing one value for all (rev-vdW-DF2 was 30% off, mostly too low, and misses). Without Au and Ag r²SCAN+rVV10's error is 32%, which would miss. The 31 on bare oxides and graphite were 18% off, which passes (rev-vdW-DF2 was 29% off, and misses). The 20 prefactors of desorption were 1.5 decades off, mostly too high, which only just passes, but is no better than guessing one value for all. The 16 free-energy barriers to a first reaction on metals were 26% off, mostly too low, which misses (rev-vdW-DF2 was 26% off, mostly too low, and misses). The 14 free-energy barriers to a layer's decomposition on metals were 51% off, mostly too high, which misses, and is no better than guessing one value for all (rev-vdW-DF2 was 50% off, and misses). The worst was four times too high, in a perfect layer that left its fragments no free site, and 3 more layers gave no value. The 10 chances that a precursor reacts at a collision were 4.2 decades off, too high in 8, which misses, and is no better than guessing one value for all (rev-vdW-DF2 was 4.0 decades off, too high in 8, and misses). About half of those references are our estimates from the dose that saturates a face, whereas the calculation is for its best site. The 12 chances that H₂ or CH₄ reacts at a collision with a metal were 1.6 decades off, too high in 12, which passes (rev-vdW-DF2 was 1.0 decades off, too high in 10, and passes). The 43 full layers' densities were 27% off, which misses. On metals the outcome was right for 42 of 43 molecules that react on heating, and 18 of 27 that leave whole, which misses. Another 5 of its slowest cases hadn't ended. No rate was checked for a precursor of Mo, Ru or Hf, on a native oxide, or for any precursor on a layer. The SiOCH slab may not be in its lowest form. ", "definitions": "Energies are electronic ones, in eV, with no zero-point term. A binding energy, a top and a reaction energy count from the surface and the molecule apart, and are negative where they lie lower. A reaction's top is its highest saddle, or what stands in for one, and its products may lie higher still. Its barrier is that top above the whole molecule's bound state, as it's given. No barrier was searched between that state and the gas or a path's start, so the desorption barrier is taken as the binding's size. A reaction's values are those of the site where its path was followed, and its product may lie lower at another. A table of the fastest reaction's rates takes each method's own fastest at each temperature. But on a layer each reaction's way in from the gas was followed too, and gives the top where it's the harder step. A layer's loss counts from the intact layer, with any co-reactant apart. It's that of one of the better-held molecules, so a weaker one may go sooner, and the last ones later. A method that has no value for it is given r²SCAN+rVV10's in the fates. Those and the uptakes are a freshly dosed layer's, before any co-reactant. A star marks what is bound to the surface, and ·H a molecule or ligand that has taken up a hydrogen.", "rates": {"about": "Rates are by transition-state theory, from each named method's energies on r²SCAN+rVV10's structures, with a value for each temperature. The spread is the range of the methods' logarithms. rev-vdW-DF2 and optB88-vdW are close kin, so their agreement shows little. Gases are ideal, with their translation, rigid rotation, symmetry number and spin. Calculated vibrations are r²SCAN+rVV10's harmonic ones, of the whole molecule and of the surface's light atoms that it engages. A small imaginary one counts as real, and any under 50 cm⁻¹ is raised to that. Estimated vibrations come from a rule of ours, which turns a gas's rigid motions into soft vibrations and is fitted to calculated ones, so their prefactors are only typical ones. On 919 calculated states, most of them outside that fit, it misses the free energy's thermal part by 12% on average (about 13-fold in a rate at 280 °C), and by far more with bulky ligands, so it's shifted to match a like calculated state where there is one. For a bulky precursor that is bonded or reacting on an insulator's layer, that shift instead comes from fits of ours to how tightly its structure is held, made on about 4,000 calculated states. With each face left out in turn, they miss those states' thermal part by 5% on average (about threefold in a rate at 250 °C). They're less sure in the most crowded states, and at a top that is no saddle. On a conductor's layer the same fits are used, and are less sure, since they were made on insulators. They're corrected there by half of their mean miss on the clean face, for that precursor or else for others. Every site is taken to cover 0.2 nm², to match the calculated one, to ignore its neighbours and to trap each molecule that strikes it while it's empty. Desorption follows from that by detailed balance. “At once” marks a constant over kT/h, about 10¹³ s⁻¹, where this theory fails and no spread is given. A reaction's rate is how fast an unreacted site is converted for good, if that were its only reaction. A product can fall back until its by-product leaves, or until a further step uses it up, which is assumed to take a second. Only the time that a site spends unreacted is counted, so a rate can exceed that step's. A layer's group that leaves as a molecule counts as lost only once it's in the gas. An H atom that splits off an arriving molecule on a metal is assumed not to return. The rate includes the wait for a molecule, so it can't exceed the collisions, and methods that all reach that limit may still differ on the barrier. Tunnelling, other conformers and a weakly bound molecule's free gliding are left out, so the spread isn't the whole error. These are single steps on an ideal face, and not rates of growth.", "celsius": [150, 250, 350], "pressures_Pa": {"precursor": 10, "inhibitor": 100, "co-reactant": 100}}, "surfaces": {"Ru(0001)": {"is": "bare Ru(0001)", "work_function_eV": {"r²SCAN+rVV10": 5.15}}, "SiOCH": {"is": "methylated amorphous SiO₂ (a model of SiOCH), with 2.8 Si–CH₃ and 1.4 OH per nm²", "note": "This is one patch of 1.5 nm² of one glass, whose sites differ from each other and from other patches'. It has strained small rings, and hollows about 5 Å deep. Its methyls are all on top, where a real low-k film also has them inside, and often pores.", "slab's_band_edges_from_the_vacuum_eV": {"r²SCAN+rVV10": {"highest_filled": -7.73, "lowest_empty": -1.43}, "HSE06-D3(BJ)": {"highest_filled": -8.57, "lowest_empty": -1.24}}}}, "precursor_on_the_clean_surfaces": {"Ru(0001)": {"doubts": ["Some of these results are doubtful; see the notes after them."], "whole_molecule": {"held_by": "10 bonds between its C and the face's Ru, 3 bonds between its Ru and the face's Ru and 1 bond between its O and the face's Ru", "shortest_distances_Å": {"its C to the face's Ru": 2.0, "its Ru to the face's Ru": 2.66, "its O to the face's Ru": 2.19}, "its_most_stretched_bond": "Ru–C, by 61%", "bader_charge_of_the_bound_molecule_e": -1.39, "binding_energy_eV": {"r²SCAN+rVV10": -4.17, "rev-vdW-DF2": -3.54, "optB88-vdW": -3.2, "spread": "0.97 eV (23%)"}, "vibrations": "calculated", "desorption": {"log10_prefactor_per_second_at_250_C": 18.9, "log10_rate_constant_per_second": {"r²SCAN+rVV10": [-32.3, -22.5, -15.8], "rev-vdW-DF2": [-24.7, -16.3, -10.7], "optB88-vdW": [-20.7, -13.1, -8.0], "spread": [11.6, 9.4, 7.8]}}}, "fastest_reaction_by_r²SCAN+rVV10_at_250_C": {"equation": "Ru(tmm)(CO)₃ → C₇H₅O₃Ru* + H*, by C–H scission", "doubts": ["Its top is the highest structure on the lowest way through all that DFT's search calculated, and may be no true saddle.", "Some of these results are doubtful; see the notes after them."], "sort": "scission of one of its C–H bonds", "lengths_at_its_top_Å": {"C–H, parting": 1.57}, "bader_charge_of_the_gas's_atoms_at_its_end_e": -1.74, "reaction_energy_eV": {"r²SCAN+rVV10": -4.55, "rev-vdW-DF2": -3.88, "optB88-vdW": -3.49, "spread": "1.06 eV (23%)"}, "vibrations": "calculated", "log10_prefactor_per_second_at_250_C": 13.1, "notes_on_the_results": {"doubts": ["An approximate top stands in for its transition state, so its rate is rough."]}}, "other_reactions": [{"equation": "Ru(tmm)(CO)₃ → Ru(tmm)(CO)₂* + CO*", "doubts": ["Some of these results are doubtful; see the notes after them."], "r²SCAN+rVV10": {"reaction_energy_eV": -4.26}, "notes_on_the_results": {"doubts": ["At 250 °C its product mostly falls back.", "Its top has no imaginary vibration among the atoms that were moved, so it's very flat, or needs more of the face to move.", "Its reaction energy is that of a lower form of the product, to which no way was calculated."]}}], "notes_on_the_results": {"doubts": ["The bound molecule has a bond far longer than in the gas (Ru–C, by 61%), so it's only loosely called whole. Its binding, and the barriers that count from it, are those of a molecule that has already opened or partly come apart."]}}, "SiOCH": {"whole_molecule": {"held_by": "1 hydrogen bond between its O and the face's H", "shortest_distances_Å": {"its O to the face's H": 2.1}, "bader_charge_of_the_bound_molecule_e": 0.0, "binding_energy_eV": {"r²SCAN+rVV10": -0.62, "rev-vdW-DF2": -0.55, "optB88-vdW": -0.78, "HSE06-D3(BJ)": -0.7, "ωB97M-V": -0.64, "spread": "0.23 eV (37%)"}, "vibrations": "calculated", "desorption": {"log10_prefactor_per_second_at_250_C": 17.4, "log10_rate_constant_per_second": {"r²SCAN+rVV10": [11.4, 12.6, "at once"], "rev-vdW-DF2": [12.3, "at once", "at once"], "optB88-vdW": [9.5, 11.0, 12.0], "HSE06-D3(BJ)": [10.5, 11.8, 12.7], "ωB97M-V": [11.2, 12.4, "at once"], "spread": [2.8, null, null]}}}, "fastest_reaction_by_r²SCAN+rVV10_at_250_C": {"equation": "O–H* + Ru(tmm)(CO)₃ → O–Ru(CO)₃(tmm·H)*", "doubts": ["Some of these results are doubtful; see the notes after them."], "sort": "addition of the face's O–H to its tmm ligand and its Ru", "lengths_at_its_top_Å": {"O–H, parting": 0.99, "H–C, forming": 1.87, "Ru–O, forming": 2.7}, "bader_charge_of_the_gas's_atoms_at_its_end_e": 0.73, "reaction_energy_eV": {"r²SCAN+rVV10": -0.94, "rev-vdW-DF2": -0.77, "optB88-vdW": -1.09, "HSE06-D3(BJ)": -0.95, "ωB97M-V": -1.05, "spread": "0.32 eV (34%)"}, "vibrations": "calculated", "log10_prefactor_per_second_at_250_C": 13.0, "notes_on_the_results": {"doubts": ["By r²SCAN+rVV10 at 250 °C its product mostly falls back, so its rate rests on the assumed further step, and would be higher if that is quicker.", "Its saddle is very loose, or another motion's.", "Its reaction energy is that of a lower form of the product, to which no way was calculated."]}}, "other_reactions": [{"equation": "Ru(tmm)(CO)₃ → Ru(tmm)(CO)₂* + CO", "r²SCAN+rVV10": {"reaction_energy_with_the_by_product_in_the_gas_eV": 1.17}}]}}, "inhibitor_on_the_clean_surfaces": {"Ru(0001)": {"whole_molecule": {"held_by": "1 bond between its O and the face's Ru", "shortest_distances_Å": {"its O to the face's Ru": 2.16}, "its_most_stretched_bond": "O–H, by 4%", "bader_charge_of_the_bound_molecule_e": -0.06, "binding_energy_eV": {"r²SCAN+rVV10": -1.01, "rev-vdW-DF2": -0.82, "optB88-vdW": -0.84, "spread": "0.19 eV (19%)"}, "vibrations": "calculated", "desorption": {"log10_prefactor_per_second_at_250_C": 16.7, "log10_rate_constant_per_second": {"r²SCAN+rVV10": [5.4, 7.6, 9.0], "rev-vdW-DF2": [7.6, 9.3, 10.5], "optB88-vdW": [7.4, 9.2, 10.4], "spread": [2.2, 1.7, 1.5]}}}, "fastest_reaction_by_r²SCAN+rVV10_at_250_C": {"equation": "HCOOH → O₂CH* + H*, by O–H scission", "sort": "scission of its O–H bond", "lengths_at_its_top_Å": {"O–H, parting": 1.43}, "bader_charge_of_the_gas's_atoms_at_its_end_e": -0.89, "vibrations": "calculated and estimated", "log10_prefactor_per_second_at_250_C": 13.4}, "other_reactions": [{"equation": "HCOOH → CHO₂* + H*, by C–H scission", "doubts": ["Some of these results are doubtful; see the notes after them."], "notes_on_the_results": {"doubts": ["Another proposed path, which might be lower, came to nothing in DFT.", "Its saddle is very loose, or another motion's.", "Its reaction energy is that of a lower form of the product, to which no way was calculated."]}}]}, "SiOCH": {"whole_molecule": {"held_by": "1 hydrogen bond between its O and the face's H and 1 hydrogen bond between its H and the face's O", "shortest_distances_Å": {"its O to the face's H": 1.8, "its H to the face's O": 2.13}, "bader_charge_of_the_bound_molecule_e": 0.01, "binding_energy_eV": {"r²SCAN+rVV10": -0.79, "rev-vdW-DF2": -0.73, "optB88-vdW": -0.85, "HSE06-D3(BJ)": -0.77, "ωB97M-V": -0.77, "spread": "0.12 eV (15%)"}, "vibrations": "calculated", "desorption": {"log10_prefactor_per_second_at_250_C": 16.6, "log10_rate_constant_per_second": {"r²SCAN+rVV10": [8.5, 10.0, 11.1], "rev-vdW-DF2": [9.2, 10.6, 11.6], "optB88-vdW": [7.7, 9.4, 10.6], "HSE06-D3(BJ)": [8.6, 10.2, 11.2], "ωB97M-V": [8.7, 10.2, 11.2], "spread": [1.5, 1.2, 1.0]}}}, "fastest_reaction_by_r²SCAN+rVV10_at_250_C": {"equation": "OH* + HCOOH → O₂CH* + H₂O", "doubts": ["Some of these results are doubtful; see the notes after them."], "sort": "condensation of its O–H with the face's O–H group", "lengths_at_its_top_Å": {"O–H, parting": 1.17, "Si–O, parting": 1.78, "H–O, forming": 1.23, "Si–O, forming": 1.88}, "reaction_energy_with_the_by_product_in_the_gas_eV": {"r²SCAN+rVV10": 0.07, "optB88-vdW": 0.05, "HSE06-D3(BJ)": 0.09, "ωB97M-V": 0.03}, "desorption_barrier_of_the_by_product_eV": {"r²SCAN+rVV10": 0.39, "rev-vdW-DF2": 0.32, "optB88-vdW": 0.38, "HSE06-D3(BJ)": 0.34, "ωB97M-V": 0.37, "spread": "0.07 eV (18%)"}, "vibrations": "calculated", "log10_prefactor_per_second_at_250_C": 11.4, "notes_on_the_results": {"doubts": ["One of its bonds parts where no saddle was located, so its saddle is that of another stage."]}}, "other_reactions": [{"equation": "HCOOH → O₂CH* + H*, by O–H scission, opening one of the face's Si–O bonds", "notes_on_the_results": {"doubts": ["At 250 °C its product mostly falls back."]}}, {"equation": "HCOOH → CH₂O₂(CH₃)*, with what it took from the face in brackets"}]}}, "inhibitor_layers": {"Ru(0001)": {"form": "a layer of CHO₂ from HCOOH, held by O–Ru bonds (HCOOH → CHO₂* + ½ H₂)", "height_Å": 3.7, "bonds_to_the_face": {"O–Ru": {"for_each_molecule": 2.0, "mean_Å": 2.08}}, "share_of_the_face_hidden_from_above": 0.96, "widest_opening_from_above_Å": 1.5, "widest_opening_with_one_missing_Å": 2.2, "energy_of_adding_the_first_eV": {"r²SCAN+rVV10": -1.51, "rev-vdW-DF2": -1.3, "optB88-vdW": -1.38, "spread": "0.21 eV (14%)"}, "loss_by_heat": {"equation": "CHO₂* → H* + CO₂", "doubts": ["Some of these results are doubtful; see the notes after them."], "reaction_energy_with_the_by_product_in_the_gas_eV": {"rev-vdW-DF2": 0.89, "optB88-vdW": 0.99}, "vibrations": "calculated", "log10_rate_per_molecule_per_second": {"rev-vdW-DF2": [3.7, 5.5, 6.8], "optB88-vdW": [1.8, 3.9]}, "notes_on_the_results": {"doubts": ["A stretch of its way has no located saddle, and a higher one may lie there."]}}, "loss_by_H₂": {"equation": "CHO₂* + H₂ → HCOOH + H*", "reaction_energy_with_the_by_product_in_the_gas_eV": {"rev-vdW-DF2": 0.87, "optB88-vdW": 1.02}, "vibrations": "calculated", "log10_rate_per_molecule_per_second": {"rev-vdW-DF2": [-4.6, -3.1], "optB88-vdW": [-5.6, -3.9, -2.8]}}}, "SiOCH": {"form": "a layer of CHO₂ from HCOOH, held by O–Si bonds, in place of some of the face's OH (HCOOH + OH* → CHO₂* + H₂O)", "doubts": ["Some of these results are doubtful; see the notes after them."], "molecules_in_the_cell": 2, "molecules_per_nm2": 1.4, "height_Å": 1.1, "bonds_to_the_face": {"O–Si": {"for_each_molecule": 1.0, "mean_Å": 1.68}}, "share_of_the_face_hidden_from_above": 0.18, "widest_opening_from_above_Å": 9.2, "widest_opening_with_one_missing_Å": 12.3, "energy_of_adding_the_first_eV": {"r²SCAN+rVV10": 0.07, "optB88-vdW": 0.05, "HSE06-D3(BJ)": 0.08, "ωB97M-V": 0.03}, "loss_by_H₂": {"equation": "CHO₂* + H₂ → HCOOH + H*", "doubts": ["Some of these results are doubtful; see the notes after them."], "reaction_energy_with_the_by_product_in_the_gas_eV": {"r²SCAN+rVV10": 1.05, "rev-vdW-DF2": 0.9, "optB88-vdW": 1.02, "HSE06-D3(BJ)": 0.89, "ωB97M-V": 1.02, "spread": "0.16 eV (15%)"}, "vibrations": "calculated", "log10_rate_per_molecule_per_second": {"r²SCAN+rVV10": [-18.5, -14.4, -11.6], "rev-vdW-DF2": [-17.9, -13.9, -11.2], "optB88-vdW": [-18.7, -14.6, -11.8], "HSE06-D3(BJ)": [-18.3, -14.2, -11.5], "ωB97M-V": [-20.9, -16.3, -13.2], "spread": [3.0, 2.4, 2.0]}, "notes_on_the_results": {"doubts": ["The layer is crowded, in that its weakest molecule gains 0.4 eV less than a lone one in r²SCAN+rVV10. Any one molecule's loss can relieve that, so a fast loss may only thin the layer."]}}, "notes_on_the_results": {"doubts": ["The layer that we call full hides 18% of the face, not counting the face's own groups, and has an opening 9.2 Å wide. Molecules in another form might fill that.", "At 200 °C, with the inhibitor at 100 Pa and what it gives off at 0.1 Pa, this layer's free energy is about 0.3 eV a cell above that of a layer of 1 molecule, by r²SCAN+rVV10 and a lone molecule's thermal terms. So it would fill only with more of the inhibitor, or less of that gas."]}}}, "precursor_on_a_full_layer": {"Ru(0001)": {"note": "These take the layer as given, though r²SCAN+rVV10 doesn't show it to stay at 150 or 250 or 350 °C.", "cell": "1.57 nm², with 148 atoms in the slab and its layer, 2×2 k-points and a cutoff of 540 eV", "whole_molecule": {"held_by": "no bond or hydrogen bond, going by distances", "shortest_distances_Å": {"its C to an inhibitor's H": 2.5}, "height_of_its_Ru_above_the_undisturbed_layer's_highest_heavy_atom_Å": 4.0, "bader_charge_of_the_bound_molecule_e": 0.0, "binding_energy_eV": {"r²SCAN+rVV10": -0.61, "rev-vdW-DF2": -0.5, "optB88-vdW": -0.69, "spread": "0.19 eV (31%)"}, "vibrations": "estimated", "desorption": {"log10_prefactor_per_second_at_250_C": 17.6, "log10_rate_constant_per_second": {"r²SCAN+rVV10": [11.6, 12.8, "at once"], "rev-vdW-DF2": [12.9, "at once", "at once"], "optB88-vdW": [10.7, 12.0, 12.9], "spread": [2.2, null, null]}}}, "fastest_reaction_by_r²SCAN+rVV10_at_250_C": {"equation": "Ru(tmm)(CO)₃ → Ru(tmm)(CO)₂* + CO*", "doubts": ["Some of these results are doubtful; see the notes after them."], "sort": "scission of its Ru–CO bond", "lengths_at_its_top_Å": {"Ru–C, parting": 3.11}, "reaction_energy_eV": {"r²SCAN+rVV10": -0.05, "rev-vdW-DF2": 0.28, "optB88-vdW": 0.11, "spread": "0.33 eV"}, "vibrations": "estimated", "log10_prefactor_per_second_at_250_C": 13.1, "notes_on_the_results": {"doubts": ["The search moved inhibitors by up to 2.5 Å across the face, and the energies include that. No barrier to those moves was calculated, so the layer may block more than this shows."]}}, "other_reactions": [{"equation": "Ru(tmm)(CO)₃ → C₇H₅O₃Ru* + H*, by C–H scission", "doubts": ["Its way in between the inhibitors wasn't followed all the way from the gas, and may have a higher point.", "Some of these results are doubtful; see the notes after them."], "r²SCAN+rVV10": {"reaction_energy_eV": 2.28}, "notes_on_the_results": {"doubts": ["Its saddle wasn't followed down to the reactants and the products.", "The search moved inhibitors by up to 1.8 Å across the face, and the energies include that. No barrier to those moves was calculated, so the layer may block more than this shows."]}}, {"equation": "[CHO₂]* + Ru(tmm)(CO)₃ → [CHO₂]Ru(tmm)(CO)₂* + CO, where the inhibitor's group is in square brackets", "doubts": ["Some of these results are doubtful; see the notes after them."], "r²SCAN+rVV10": {"reaction_energy_with_the_by_product_in_the_gas_eV": 1.38}, "notes_on_the_results": {"doubts": ["Its saddle wasn't followed down to the reactants and the products."]}}]}, "SiOCH": {"not_searched": ["The layer leaves no site for addition of the face's O–H to its tmm ligand and its Ru."], "whole_molecule": {"held_by": "no bond or hydrogen bond, going by distances", "shortest_distances_Å": {"its Ru to the face's H": 3.15}, "height_of_its_Ru_above_the_undisturbed_layer's_highest_heavy_atom_Å": 1.0, "bader_charge_of_the_bound_molecule_e": 0.01, "binding_energy_eV": {"r²SCAN+rVV10": -0.52, "rev-vdW-DF2": -0.42, "optB88-vdW": -0.66, "HSE06-D3(BJ)": -0.57, "ωB97M-V": -0.56, "spread": "0.24 eV (46%)"}, "vibrations": "estimated", "desorption": {"log10_rate_constant_per_second": {"r²SCAN+rVV10": [12.7, "at once", "at once"], "rev-vdW-DF2": ["at once", "at once", "at once"], "optB88-vdW": [11.1, 12.3, "at once"], "HSE06-D3(BJ)": [12.1, "at once", "at once"], "ωB97M-V": [12.2, "at once", "at once"]}}}, "fastest_reaction_by_r²SCAN+rVV10_at_250_C": {"equation": "Ru(tmm)(CO)₃ → Ru(tmm)(CO)₂* + CO", "doubts": ["Some of these results are doubtful; see the notes after them."], "sort": "loss of its CO to the gas", "lengths_at_its_top_Å": {"Ru–C, parting": 2.75, "Ru–O, forming": 2.7}, "reaction_energy_with_the_by_product_in_the_gas_eV": {"r²SCAN+rVV10": 1.17, "rev-vdW-DF2": 1.24, "optB88-vdW": 0.99, "HSE06-D3(BJ)": 1.09, "ωB97M-V": 0.82, "spread": "0.42 eV (36%)"}, "desorption_barrier_of_the_by_product_eV": {"r²SCAN+rVV10": 0.22, "rev-vdW-DF2": 0.2, "optB88-vdW": 0.31, "HSE06-D3(BJ)": 0.25, "ωB97M-V": 0.23, "spread": "0.11 eV (50%)"}, "vibrations": "estimated", "log10_prefactor_per_second_at_250_C": 13.3, "notes_on_the_results": {"doubts": ["Its saddle wasn't followed down to the reactants and the products."]}}, "other_reactions": [{"equation": "[CHO₂]* + Ru(tmm)(CO)₃ → [CHO₂]Ru(tmm)(CO)₂* + CO, where the inhibitor's group is in square brackets", "doubts": ["Some of these results are doubtful; see the notes after them."], "r²SCAN+rVV10": {"reaction_energy_with_the_by_product_in_the_gas_eV": 1.15}, "notes_on_the_results": {"doubts": ["Its saddle wasn't followed down to the reactants and the products."]}}]}}, "precursor_on_a_layer_with_one_molecule_missing": {"Ru(0001)": {"note": "These take the layer as given, though r²SCAN+rVV10 doesn't show it to stay at 150 or 250 or 350 °C.", "cell": "1.57 nm², with 144 atoms in the slab and its layer, 2×2 k-points and a cutoff of 540 eV", "doubts": ["Some of these results are doubtful; see the notes after them."], "whole_molecule": {"held_by": "bonding of its O to the face's Ru", "shortest_distances_Å": {"its O to the face's Ru": 2.2}, "height_of_its_Ru_above_the_undisturbed_layer's_highest_heavy_atom_Å": 2.6, "bader_charge_of_the_bound_molecule_e": -0.03, "binding_energy_eV": {"r²SCAN+rVV10": -0.84, "rev-vdW-DF2": -0.54, "optB88-vdW": -0.78, "spread": "0.30 eV (36%)"}, "vibrations": "estimated", "desorption": {"log10_prefactor_per_second_at_250_C": 17.6, "log10_rate_constant_per_second": {"r²SCAN+rVV10": [7.8, 9.7, 10.9], "rev-vdW-DF2": [11.3, 12.5, "at once"], "optB88-vdW": [8.5, 10.2, 11.4], "spread": [3.5, 2.8, null]}}}, "other_reactions": [{"equation": "Ru(tmm)(CO)₃ → C₇H₅O₃Ru* + H*, by C–H scission", "doubts": ["Some of these results are doubtful; see the notes after them."], "r²SCAN+rVV10": {"reaction_energy_eV": 0.75}, "notes_on_the_results": {"doubts": ["Its saddle wasn't followed down to the reactants and the products.", "The search moved inhibitors by up to 2.3 Å across the face, and the energies include that. No barrier to those moves was calculated, so the layer may block more than this shows."]}}], "notes_on_the_results": {"doubts": ["The search moved inhibitors by up to 1.9 Å across the face, and the energies include that. No barrier to those moves was calculated, so the layer may block more than this shows."]}}, "SiOCH": {"whole_molecule": {"held_by": "no bond or hydrogen bond, going by distances", "shortest_distances_Å": {"its H to the face's Si": 3.04}, "height_of_its_Ru_above_the_undisturbed_layer's_highest_heavy_atom_Å": 2.2, "bader_charge_of_the_bound_molecule_e": 0.0, "binding_energy_eV": {"r²SCAN+rVV10": -0.54, "rev-vdW-DF2": -0.45, "optB88-vdW": -0.67, "HSE06-D3(BJ)": -0.59, "ωB97M-V": -0.57, "spread": "0.22 eV (41%)"}, "vibrations": "estimated", "desorption": {"log10_rate_constant_per_second": {"r²SCAN+rVV10": [12.5, "at once", "at once"], "rev-vdW-DF2": ["at once", "at once", "at once"], "optB88-vdW": [10.8, 12.2, 13.0], "HSE06-D3(BJ)": [11.8, 12.9, "at once"], "ωB97M-V": [12.1, "at once", "at once"]}}}, "fastest_reaction_by_r²SCAN+rVV10_at_250_C": {"equation": "Ru(tmm)(CO)₃ → Ru(tmm)(CO)₂* + CO", "doubts": ["Some of these results are doubtful; see the notes after them."], "sort": "loss of its CO to the gas", "lengths_at_its_top_Å": {"Ru–C, parting": 2.79, "Ru–O, forming": 2.7}, "reaction_energy_with_the_by_product_in_the_gas_eV": {"r²SCAN+rVV10": 1.18, "rev-vdW-DF2": 1.25, "optB88-vdW": 1.02, "HSE06-D3(BJ)": 1.1, "ωB97M-V": 0.85, "spread": "0.40 eV (34%)"}, "desorption_barrier_of_the_by_product_eV": {"r²SCAN+rVV10": 0.22, "rev-vdW-DF2": 0.21, "optB88-vdW": 0.32, "HSE06-D3(BJ)": 0.27, "ωB97M-V": 0.25, "spread": "0.11 eV (50%)"}, "vibrations": "estimated", "log10_prefactor_per_second_at_250_C": 13.3, "notes_on_the_results": {"doubts": ["Its saddle wasn't followed down to the reactants and the products."]}}, "other_reactions": [{"equation": "O–H* + Ru(tmm)(CO)₃ → O–Ru(CO)₃(tmm·H)*", "r²SCAN+rVV10": {"reaction_energy_eV": 1.08}, "notes_on_the_results": {"doubts": ["At 250 °C its product mostly falls back."]}}]}}, "comparison": {"about": "These are calculated steps on ideal slabs, and no forecast of whether or where a film grows, even where the methods agree. A rule that we built on such steps called 22 of 50 published cases of selective deposition rightly (44%), where always saying “no selectivity” gets 25. What follows comes from the same states as the rates above. The precursor's uptake is how often an empty site gains it for at least a second. Where the bound molecule stays that long, every collision is assumed to count, less any that a calculated saddle before that state turns back. Otherwise it's the collisions times the chance of its likeliest reaction that leaves its central atom there. It has a range where a product can fall back or carry that atom off, or where the whole molecule, if it ignored its neighbours, would fill most sites but leaves within a second, as the further step that uses that state up takes a second or no time. Where r²SCAN+rVV10 has a by-product leave within that second, its calculated exit is the further step, and gives no range. By our own criterion the inhibitor stays where a lone molecule takes the layer's form within 100 s at 100 Pa, and then can't return to the gas within a second. A form that loses an H to a metal, or an acidic one to a bare metallic nitride's N or a metal's adsorbed O (whose hop to the metal is assumed), stays instead unless it's over 0.2 eV uphill in free energy, with that H adsorbed or gone as H₂ at 0.1 Pa, and always where we lack the H's energy. The layer is then taken to be complete, unless heat removes one of its molecules, or takes one over the top of a scission on a metal (other than a β hydrogen's), within a second, which may only thin it, and the precursor then has no rate. Nor has it where a form that wouldn't last crosses such a top, or loses one of two fragments other than H, sooner than it returns to the gas. Otherwise, where no form stays the surface is taken to be clean, though a few molecules may still break there, and where only another form does, whose layer wasn't calculated, the precursor has no rate. A layer is full by our own cut-off on what a further molecule gains, and a missing molecule's site is as it was before the inhibitor came. Further bonds, cross-links and reactions of a molecule's leftover ligands are left out, and only a few sorts of loss were searched. A form that has given off a by-product is assumed not to return, though on a hydroxylated oxide it might, by taking a neighbouring OH's proton.", "the_inhibitor's_fate": {"Ru(0001)": {"r²SCAN+rVV10": ["thins or decomposes", "thins or decomposes", "thins or decomposes"], "rev-vdW-DF2": ["thins or decomposes", "thins or decomposes", "thins or decomposes"]}, "SiOCH": {"note": "These leave out its decomposition, which has no calculated rate.", "r²SCAN+rVV10": ["stays but may not fill its layer", "stays but may not fill its layer", "stays but may not fill its layer"], "rev-vdW-DF2": ["reacts too slowly to stay", "reacts too slowly to stay", "stays but may not fill its layer"], "optB88-vdW": ["reacts too slowly to stay", "stays but may not fill its layer", "stays but may not fill its layer"], "HSE06-D3(BJ)": ["reacts too slowly to stay", "reacts too slowly to stay", "reacts too slowly to stay"], "ωB97M-V": ["reacts too slowly to stay", "reacts too slowly to stay", "reacts too slowly to stay"]}}, "log10_of_the_precursor's_uptake_on_Ru(0001)_over_that_on_SiOCH": {"without the inhibitor": {"r²SCAN+rVV10": [11.0, 10.3, "8.9 to 11.4"], "rev-vdW-DF2": [11.2, "9.9 to 11.8", "9.0 to 12.7"], "optB88-vdW": [8.2, "7.5 to 8.8", "7.0 to 10.2"], "spread": [3.0, 3.0, 2.5]}}, "at_250_C": {"without the inhibitor": "By r²SCAN+rVV10, on Ru(0001) the precursor binds by 4.2 eV and stays, and is assumed to be taken up at every collision, which is an upper limit, as any barrier on its way in is left out. On Ru(0001) its bound state already has a bond far longer than in the gas, and so is partly reacted. On SiOCH the precursor is taken up by reacting (O–H* + Ru(tmm)(CO)₃ → O–Ru(CO)₃(tmm·H)*), at about 10^-6 s⁻¹. On SiOCH that reaction may have an easier way than the one that is given, so the rate may be too low. Its calculated uptake is at least tenfold faster on Ru(0001) by all 3 methods."}}}